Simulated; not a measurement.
{"formula": "Mn2B", "space_group": "Fddd", "property": "a calculation that gave no result", "of": {"calculation": "the phonons' Boltzmann equation", "settings": {"functional": "r2SCAN", "temperature": 300, "grain": 100}}, "method": {"name": "the phonons' Boltzmann equation, for the crystal as relaxed in r²SCAN", "program": "dft"}, "notes": ["The remaining notes are on the crystal's structure and ground state.", "r²SCAN can give a metal moments that are too large, or that the real one lacks, and can choose the wrong order."], "structure": {"origin_choice": 2, "cell": {"a": 4.152, "b": 7.274, "c": 14.564}, "sites": [["Mn", "16f", 0.125, 0.2936, 0.125], ["Mn", "16g", 0.125, 0.125, 0.5436], ["B", "16g", 0.125, 0.125, 0.0003]], "relaxed_in": "r²SCAN", "starting_structure": "a calculated one from the Open Quantum Materials Database"}, "ground_state": {"method": "r²SCAN", "program": "dft", "energy_above_hull_meV_per_atom": 37, "magnetic_order": "antiferromagnetic"}, "notes_on_the_results": {"notes": ["The conductivity isn't settled, since in 2 of the first 2 pairs of displaced supercells the electrons settled with other magnetic moments than the crystal's at rest. The supercells have other k-points and another smearing than the ground state, which can change a metal's moments too."]}, "run_times": {"this_calculation": ["Drawing of randomly displaced supercells: 2 s on 4 vCPUs (AMD EPYC).", "r²SCAN single point, 4 runs (spin-polarised): from 96 s (36 atoms, 4×4×4 k-mesh) to 5.2 min (60 atoms, 48 k-points) on 16 vCPUs (AMD EPYC), summing to 13 min.", "Together these used 3.6 vCPU-hours."]}}